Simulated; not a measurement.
{"series": "recombinative desorption, as the cover of the other sites changes (reaction: Cl* + H* → HCl(g); crystal: Si; face: (001)-2×1; a guest atom: with one Ga atom as the first atom's partner in its dimer; at neighbouring atoms of two dimers in one row (Si–Cl and Si–H))", "what_changes": "the cover of the other sites", "about": "These values are gathered from the members' own records, and the series may have further members that aren't given here. A pair of members is compared in the methods that have both. The methods disagree on it if two put it in opposite orders, each by more than any stated margin, and it's otherwise too close to tell if one is within that margin. Signs are counted likewise. A percentage is null where the mean size is within the margin. Agreement between methods doesn't show that they're right.", "quantities": [{"quantity": "the barrier from the lowest earlier minimum on the surface to the saddle, in eV", "methods_and_checks": ["Plane-wave PAW DFT on slabs in the DFT code, with no zero-point terms. A learned potential proposed the structures, r²SCAN+rVV10 converged them, and any other method is a single point on those. This sort of step missed our check against measurements. Against 6 measured barriers to the desorption of H₂ from Si, Ge and diamond, and of HCl and HBr from Ge, with zero-point terms added and the lowest of our mechanisms for each, r²SCAN+rVV10 was off by 0.33 eV on average (15% of their mean size), and too high in 4. On the same structures the error was 0.34 eV (15%) in HSE06-D3(BJ), 0.43 eV (19%) in rev-vdW-DF2, 0.49 eV (21%) in RPBE. Of 8 differences over 0.3 eV between those cases, r²SCAN+rVV10 had the right sign in 8, and was off by 0.63 eV (39%) on average. Most of the references rest on desorption peaks with an assumed prefactor, and are uncertain by about 15%. The largest misses, on diamond, are each for one mechanism. RPBE has no dispersion term, so can put a state that dispersion binds, as it does a large adsorbed molecule, far too high. The methods' agreement is therefore also counted without it."], "members": [{"member": "H", "note": "Its own record lists a doubt.", "r²SCAN+rVV10": 2.96, "HSE06-D3(BJ)": 2.94, "rev-vdW-DF2": 2.7, "RPBE": 2.67}, {"member": "none", "r²SCAN+rVV10": 2.74, "HSE06-D3(BJ)": 2.72, "rev-vdW-DF2": 2.41, "RPBE": 2.43}], "agreement": {"margin": 0.03, "all methods but RPBE": {"on_each_member's_sign": {"agree": 2, "disagree": 0}, "on_each_pair's_order": {"agree": 1, "disagree": 0}}, "all methods": {"on_each_member's_sign": {"agree": 2, "disagree": 0}, "on_each_pair's_order": {"agree": 1, "disagree": 0}}, "HSE06-D3(BJ) against r²SCAN+rVV10": {"on_each_member's_sign": {"agree": 2, "disagree": 0}, "on_each_pair's_order": {"agree": 1, "disagree": 0}, "mean_difference": -0.02, "mean_absolute_difference_as_percent_of_the_mean_size": 0.7, "mean_absolute_difference_in_changes_between_members_as_percent_of_their_mean_size": 0.0}, "rev-vdW-DF2 against r²SCAN+rVV10": {"on_each_member's_sign": {"agree": 2, "disagree": 0}, "on_each_pair's_order": {"agree": 1, "disagree": 0}, "mean_difference": -0.295, "mean_absolute_difference_as_percent_of_the_mean_size": 10.4, "mean_absolute_difference_in_changes_between_members_as_percent_of_their_mean_size": 31.8}, "RPBE against r²SCAN+rVV10": {"on_each_member's_sign": {"agree": 2, "disagree": 0}, "on_each_pair's_order": {"agree": 1, "disagree": 0}, "mean_difference": -0.3, "mean_absolute_difference_as_percent_of_the_mean_size": 10.5, "mean_absolute_difference_in_changes_between_members_as_percent_of_their_mean_size": 9.1}}}, {"quantity": "the largest rise on the whole way from the reactants to the products, any desorption included, in eV", "methods_and_checks": ["Plane-wave PAW DFT on slabs in the DFT code, with no zero-point terms. A learned potential proposed the structures, r²SCAN+rVV10 converged them, and any other method is a single point on those. This sort of step missed our check against measurements. Against 6 measured barriers to the desorption of H₂ from Si, Ge and diamond, and of HCl and HBr from Ge, with zero-point terms added and the lowest of our mechanisms for each, r²SCAN+rVV10 was off by 0.33 eV on average (15% of their mean size), and too high in 4. On the same structures the error was 0.34 eV (15%) in HSE06-D3(BJ), 0.43 eV (19%) in rev-vdW-DF2, 0.49 eV (21%) in RPBE. Of 8 differences over 0.3 eV between those cases, r²SCAN+rVV10 had the right sign in 8, and was off by 0.63 eV (39%) on average. Most of the references rest on desorption peaks with an assumed prefactor, and are uncertain by about 15%. The largest misses, on diamond, are each for one mechanism. RPBE has no dispersion term, so can put a state that dispersion binds, as it does a large adsorbed molecule, far too high. The methods' agreement is therefore also counted without it."], "members": [{"member": "H", "note": "Its own record lists a doubt.", "r²SCAN+rVV10": 3.09, "HSE06-D3(BJ)": 3.09, "rev-vdW-DF2": 3.01, "RPBE": 2.71}, {"member": "none", "r²SCAN+rVV10": 2.88, "HSE06-D3(BJ)": 2.83, "rev-vdW-DF2": 2.61, "RPBE": 2.43}], "agreement": {"margin": 0.03, "all methods but RPBE": {"on_each_member's_sign": {"agree": 2, "disagree": 0}, "on_each_pair's_order": {"agree": 1, "disagree": 0}}, "all methods": {"on_each_member's_sign": {"agree": 2, "disagree": 0}, "on_each_pair's_order": {"agree": 1, "disagree": 0}}, "HSE06-D3(BJ) against r²SCAN+rVV10": {"on_each_member's_sign": {"agree": 2, "disagree": 0}, "on_each_pair's_order": {"agree": 1, "disagree": 0}, "mean_difference": -0.025, "mean_absolute_difference_as_percent_of_the_mean_size": 0.8, "mean_absolute_difference_in_changes_between_members_as_percent_of_their_mean_size": 23.8}, "rev-vdW-DF2 against r²SCAN+rVV10": {"on_each_member's_sign": {"agree": 2, "disagree": 0}, "on_each_pair's_order": {"agree": 1, "disagree": 0}, "mean_difference": -0.175, "mean_absolute_difference_as_percent_of_the_mean_size": 5.9, "mean_absolute_difference_in_changes_between_members_as_percent_of_their_mean_size": 90.5}, "RPBE against r²SCAN+rVV10": {"on_each_member's_sign": {"agree": 2, "disagree": 0}, "on_each_pair's_order": {"agree": 1, "disagree": 0}, "mean_difference": -0.415, "mean_absolute_difference_as_percent_of_the_mean_size": 13.9, "mean_absolute_difference_in_changes_between_members_as_percent_of_their_mean_size": 33.3}}}, {"quantity": "the reaction energy, in eV", "methods_and_checks": ["Plane-wave PAW DFT on slabs in the DFT code, with no zero-point terms. A learned potential proposed the structures, r²SCAN+rVV10 converged them, and any other method is a single point on those. This sort of step missed our check against measurements. Against 6 measured barriers to the desorption of H₂ from Si, Ge and diamond, and of HCl and HBr from Ge, with zero-point terms added and the lowest of our mechanisms for each, r²SCAN+rVV10 was off by 0.33 eV on average (15% of their mean size), and too high in 4. On the same structures the error was 0.34 eV (15%) in HSE06-D3(BJ), 0.43 eV (19%) in rev-vdW-DF2, 0.49 eV (21%) in RPBE. Of 8 differences over 0.3 eV between those cases, r²SCAN+rVV10 had the right sign in 8, and was off by 0.63 eV (39%) on average. Most of the references rest on desorption peaks with an assumed prefactor, and are uncertain by about 15%. The largest misses, on diamond, are each for one mechanism. RPBE has no dispersion term, so can put a state that dispersion binds, as it does a large adsorbed molecule, far too high. The methods' agreement is therefore also counted without it."], "members": [{"member": "H", "note": "Its own record lists a doubt.", "r²SCAN+rVV10": 3.09, "HSE06-D3(BJ)": 3.09, "rev-vdW-DF2": 3.01, "RPBE": 2.68}, {"member": "none", "r²SCAN+rVV10": 2.88, "HSE06-D3(BJ)": 2.83, "rev-vdW-DF2": 2.61, "RPBE": 2.3}], "agreement": {"margin": 0.03, "all methods but RPBE": {"on_each_member's_sign": {"agree": 2, "disagree": 0}, "on_each_pair's_order": {"agree": 1, "disagree": 0}}, "all methods": {"on_each_member's_sign": {"agree": 2, "disagree": 0}, "on_each_pair's_order": {"agree": 1, "disagree": 0}}, "HSE06-D3(BJ) against r²SCAN+rVV10": {"on_each_member's_sign": {"agree": 2, "disagree": 0}, "on_each_pair's_order": {"agree": 1, "disagree": 0}, "mean_difference": -0.025, "mean_absolute_difference_as_percent_of_the_mean_size": 0.8, "mean_absolute_difference_in_changes_between_members_as_percent_of_their_mean_size": 23.8}, "rev-vdW-DF2 against r²SCAN+rVV10": {"on_each_member's_sign": {"agree": 2, "disagree": 0}, "on_each_pair's_order": {"agree": 1, "disagree": 0}, "mean_difference": -0.175, "mean_absolute_difference_as_percent_of_the_mean_size": 5.9, "mean_absolute_difference_in_changes_between_members_as_percent_of_their_mean_size": 90.5}, "RPBE against r²SCAN+rVV10": {"on_each_member's_sign": {"agree": 2, "disagree": 0}, "on_each_pair's_order": {"agree": 1, "disagree": 0}, "mean_difference": -0.495, "mean_absolute_difference_as_percent_of_the_mean_size": 16.6, "mean_absolute_difference_in_changes_between_members_as_percent_of_their_mean_size": 81.0}}}]}